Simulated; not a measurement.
{"material": "amorphous In₀.₅Ta₀.₅O₁.₇₁N₀.₁₉ on 4H-SiC", "family": "amorphous insulators on GaN and silicon carbide", "design": {"channel": "4H-SiC", "host": "In", "guest": "Ta", "share": 0.5, "nitrogen": 0.1}, "what": "one periodic stack of amorphous In₀.₅Ta₀.₅O₁.₇₁N₀.₁₉ and 4H-SiC(0001), with two interfaces", "formula": "In17Ta17C120H24N8O68Si120", "method": "Quenched from the melt with the learned potential PET-MAD, and partly relaxed in r²SCAN with the channel's inner planes held. The barriers use this stack's line-up, HSE06 edges for the channel, and dielectric-dependent PBE0 edges for the vibrating glass. The channel is two mirrored halves, whose backs are capped with hydrogen and face each other across a gap.", "check_against_measurements": {"summary": "Barriers for holes were compared with 18 photoemission values from three groups, mostly of simple oxides on GaN. A change of insulator within one group's values was 0.63 eV off, against 1.03 eV for predicting no change, but among the metal oxides alone it was hardly better than predicting no change. Barriers for electrons failed the same check (1.6 eV off, no better than no change), and oxynitrides, the interface's own dipole and the other properties are unchecked.", "properties": {"barrier for holes": {"bar": "missed, with an error in a change of 0.63 eV, where 0.5 was allowed and predicting no change gives 1.03", "least_change_taken_as_resolved": "0.65 eV"}}, "failed": {"barrier for electrons": "an error in a change of 1.63 eV, against a bar of 0.50 and 1.60 for predicting no change"}}, "caveats": ["By our own rule, a cell is partly crystallised if its cations' strongest Bragg peak is over half a perfect crystal's. Glassy ones have 0.15 to 0.4 of it, and some lie between.", "The hybrid's gaps of these glasses can miss those of real films by about 2 eV either way. Silica's is 9.9 eV against a measured 8.9 (Afanas'ev and Stesmans, 2000), and MgO's barriers on GaN are 2.3 eV for holes and 0.1 for electrons, against a measured 1.2 and 2.8 (Supardan and colleagues, 2019)."], "caution": "Some of these results are doubtful; see the notes after them.", "quench_ps": 13.8, "partly_crystallised": false, "strongest_bragg_peak_of_the_cations": 0.257, "barriers_ev": {"electrons": -1.103, "holes": 2.112}, "r2scan_gap_at_one_k_point_ev": 1.243, "largest_force_left_ev_angstrom": 0.112, "structure_from_learned_potential": {"lattice_angstrom": [[9.228, 5.328, 0.0], [-9.228, 5.328, 0.0], [0.0, 0.0, 44.417]], "sites_fractional": [["Si", 0.9972, 0.4986, 0.6178], ["Si", 0.1635, 0.8337, 0.6183], ["Si", 0.0037, 0.0053, 0.6175], ["Si", 0.1661, 0.3354, 0.6167], ["Si", 0.332, 0.6685, 0.617], ["Si", 0.3342, 0.1667, 0.6169], ["Si", 0.5, 0.5017, 0.6167], ["Si", 0.6672, 0.8359, 0.6168], ["Si", 0.498, 0.0012, 0.6164], ["Si", 0.6677, 0.3347, 0.6165], ["Si", 0.8334, 0.6698, 0.6174], ["Si", 0.835, 0.17, 0.6175], ["C", 0.1642, 0.6662, 0.6037], ["C", 0.3303, 0.9996, 0.6025], ["C", 0.1694, 0.1696, 0.6028], ["C", 0.3342, 0.5027, 0.6029], ["C", 0.4997, 0.8344, 0.6028], ["C", 0.5009, 0.3347, 0.603], ["C", 0.6665, 0.668, 0.6027], ["C", 0.8345, 0.0029, 0.6034], ["C", 0.6675, 0.1685, 0.6028], ["C", 0.8329, 0.5023, 0.6033], ["C", 0.999, 0.8353, 0.6032], ["C", 0.9996, 0.335, 0.6025], ["Si", 0.166, 0.6664, 0.5609], ["Si", 0.3322, 0.9997, 0.5604], ["Si", 0.1671, 0.1668, 0.5605], ["Si", 0.3336, 0.5006, 0.5604], ["Si", 0.4999, 0.8334, 0.5604], ["Si", 0.5001, 0.3335, 0.5604], ["Si", 0.6666, 0.6669, 0.5604], ["Si", 0.8335, 0.0006, 0.5607], ["Si", 0.667, 0.167, 0.5604], ["Si", 0.8333, 0.5005, 0.5605], ["Si", 0.9998, 0.8337, 0.5608], ["Si", 0.9998, 0.3336, 0.5604], ["C", 0.1667, 0.5, 0.5462], ["C", 0.3333, 0.8333, 0.5462], ["C", 0.1667, 1.0, 0.5462], ["C", 0.3333, 0.3333, 0.5462], ["C", 0.5, 0.6667, 0.5462], ["C", 0.5, 0.1667, 0.5462], ["C", 0.6667, 0.5, 0.5462], ["C", 0.8333, 0.8333, 0.5462], ["C", 0.6667, 1.0, 0.5462], ["C", 0.8333, 0.3333, 0.5462], ["C", 0.0, 0.6667, 0.5462], ["C", 0.0, 0.1667, 0.5462], ["Si", 0.1667, 0.5, 0.5036], ["Si", 0.3333, 0.8333, 0.5036], ["Si", 0.1667, 1.0, 0.5036], ["Si", 0.3333, 0.3333, 0.5036], ["Si", 0.5, 0.6667, 0.5036], ["Si", 0.5, 0.1667, 0.5036], ["Si", 0.6667, 0.5, 0.5036], ["Si", 0.8333, 0.8333, 0.5036], ["Si", 0.6667, 1.0, 0.5036], ["Si", 0.8333, 0.3333, 0.5036], ["Si", 0.0, 0.6667, 0.5036], ["Si", 0.0, 0.1667, 0.5036], ["C", 0.1667, 0.6667, 0.4894], ["C", 0.3333, 0.0, 0.4894], ["C", 0.1667, 0.1667, 0.4894], ["C", 0.3333, 0.5, 0.4894], ["C", 0.5, 0.8333, 0.4894], ["C", 0.5, 0.3333, 0.4894], ["C", 0.6667, 0.6667, 0.4894], ["C", 0.8333, 0.0, 0.4894], ["C", 0.6667, 0.1667, 0.4894], ["C", 0.8333, 0.5, 0.4894], ["C", 0.0, 0.8333, 0.4894], ["C", 0.0, 0.3333, 0.4894], ["Si", 0.1667, 0.6667, 0.4469], ["Si", 0.3333, 0.0, 0.4469], ["Si", 0.1667, 0.1667, 0.4469], ["Si", 0.3333, 0.5, 0.4469], ["Si", 0.5, 0.8333, 0.4469], ["Si", 0.5, 0.3333, 0.4469], ["Si", 0.6667, 0.6667, 0.4469], ["Si", 0.8333, 0.0, 0.4469], ["Si", 0.6667, 0.1667, 0.4469], ["Si", 0.8333, 0.5, 0.4469], ["Si", 0.0, 0.8333, 0.4469], ["Si", 0.0, 0.3333, 0.4469], ["C", 1.0, 0.5, 0.4329], ["C", 0.1667, 0.8333, 0.4329], ["C", 0.0, 0.0, 0.4329], ["C", 0.1667, 0.3333, 0.4329], ["C", 0.3333, 0.6667, 0.4329], ["C", 0.3333, 0.1667, 0.4329], ["C", 0.5, 0.5, 0.4329], ["C", 0.6667, 0.8333, 0.4329], ["C", 0.5, 1.0, 0.4329], ["C", 0.6667, 0.3333, 0.4329], ["C", 0.8333, 0.6667, 0.4329], ["C", 0.8333, 0.1667, 0.4329], ["Si", 1.0, 0.5, 0.3902], ["Si", 0.1667, 0.8333, 0.3902], ["Si", 0.0, 0.0, 0.3902], ["Si", 0.1667, 0.3333, 0.3902], ["Si", 0.3333, 0.6667, 0.3902], ["Si", 0.3333, 0.1667, 0.3902], ["Si", 0.5, 0.5, 0.3902], ["Si", 0.6667, 0.8333, 0.3902], ["Si", 0.5, 1.0, 0.3902], ["Si", 0.6667, 0.3333, 0.3902], ["Si", 0.8333, 0.6667, 0.3902], ["Si", 0.8333, 0.1667, 0.3902], ["C", 0.1667, 0.6667, 0.376], ["C", 0.3333, 0.0, 0.376], ["C", 0.1667, 0.1667, 0.376], ["C", 0.3333, 0.5, 0.376], ["C", 0.5, 0.8333, 0.376], ["C", 0.5, 0.3333, 0.376], ["C", 0.6667, 0.6667, 0.376], ["C", 0.8333, 0.0, 0.376], ["C", 0.6667, 0.1667, 0.376], ["C", 0.8333, 0.5, 0.376], ["C", 0.0, 0.8333, 0.376], ["C", 0.0, 0.3333, 0.376], ["H", 0.1667, 0.6667, 0.3519], ["H", 0.3333, 0.0, 0.3519], ["H", 0.1667, 0.1667, 0.3519], ["H", 0.3333, 0.5, 0.3519], ["H", 0.5, 0.8333, 0.3519], ["H", 0.5, 0.3333, 0.3519], ["H", 0.6667, 0.6667, 0.3519], ["H", 0.8333, 0.0, 0.3519], ["H", 0.6667, 0.1667, 0.3519], ["H", 0.8333, 0.5, 0.3519], ["H", 0.0, 0.8333, 0.3519], ["H", 0.0, 0.3333, 0.3519], ["Si", 0.0003, 0.5004, 0.9993], ["Si", 0.1669, 0.8338, 0.0002], ["Si", 0.0001, 0.0036, 0.998], ["Si", 0.167, 0.336, 0.9979], ["Si", 0.335, 0.6707, 0.9993], ["Si", 0.3366, 0.1672, 0.0009], ["Si", 0.499, 0.5023, 0.0006], ["Si", 0.6661, 0.8355, 0.002], ["Si", 0.5002, 0.0047, 0.9994], ["Si", 0.6663, 0.3356, 0.0013], ["Si", 0.8334, 0.6683, 0.999], ["Si", 0.8318, 0.1724, 0.0005], ["C", 0.1666, 0.6671, 0.0137], ["C", 0.3327, 0.9995, 0.0147], ["C", 0.1678, 0.1685, 0.0129], ["C", 0.3328, 0.5026, 0.0135], ["C", 0.4994, 0.8369, 0.0142], ["C", 0.5002, 0.3361, 0.0146], ["C", 0.6673, 0.6674, 0.0144], ["C", 0.835, 0.0037, 0.0138], ["C", 0.6647, 0.1693, 0.0149], ["C", 0.8344, 0.5023, 0.0136], ["C", 0.9997, 0.8359, 0.0131], ["C", 0.0021, 0.3366, 0.0141], ["Si", 0.1667, 0.6665, 0.0564], ["Si", 0.3331, 0.9996, 0.0568], ["Si", 0.1664, 0.1667, 0.0559], ["Si", 0.3327, 0.5003, 0.0562], ["Si", 0.4995, 0.8341, 0.0566], ["Si", 0.4999, 0.3337, 0.057], ["Si", 0.6669, 0.6666, 0.0568], ["Si", 0.8343, 0.001, 0.0564], ["Si", 0.6661, 0.1669, 0.0569], ["Si", 0.8338, 0.5005, 0.0564], ["Si", 0.9999, 0.8342, 0.0561], ["Si", 0.0008, 0.3342, 0.0563], ["C", 0.1667, 0.5, 0.0707], ["C", 0.3333, 0.8333, 0.0707], ["C", 0.1667, 1.0, 0.0707], ["C", 0.3333, 0.3333, 0.0707], ["C", 0.5, 0.6667, 0.0707], ["C", 0.5, 0.1667, 0.0707], ["C", 0.6667, 0.5, 0.0707], ["C", 0.8333, 0.8333, 0.0707], ["C", 0.6667, 1.0, 0.0707], ["C", 0.8333, 0.3333, 0.0707], ["C", 0.0, 0.6667, 0.0707], ["C", 0.0, 0.1667, 0.0707], ["Si", 0.1667, 0.5, 0.1134], ["Si", 0.3333, 0.8333, 0.1134], ["Si", 0.1667, 1.0, 0.1134], ["Si", 0.3333, 0.3333, 0.1134], ["Si", 0.5, 0.6667, 0.1134], ["Si", 0.5, 0.1667, 0.1134], ["Si", 0.6667, 0.5, 0.1134], ["Si", 0.8333, 0.8333, 0.1134], ["Si", 0.6667, 1.0, 0.1134], ["Si", 0.8333, 0.3333, 0.1134], ["Si", 0.0, 0.6667, 0.1134], ["Si", 0.0, 0.1667, 0.1134], ["C", 0.1667, 0.6667, 0.1276], ["C", 0.3333, 0.0, 0.1276], ["C", 0.1667, 0.1667, 0.1276], ["C", 0.3333, 0.5, 0.1276], ["C", 0.5, 0.8333, 0.1276], ["C", 0.5, 0.3333, 0.1276], ["C", 0.6667, 0.6667, 0.1276], ["C", 0.8333, 0.0, 0.1276], ["C", 0.6667, 0.1667, 0.1276], ["C", 0.8333, 0.5, 0.1276], ["C", 0.0, 0.8333, 0.1276], ["C", 0.0, 0.3333, 0.1276], ["Si", 0.1667, 0.6667, 0.1701], ["Si", 0.3333, 0.0, 0.1701], ["Si", 0.1667, 0.1667, 0.1701], ["Si", 0.3333, 0.5, 0.1701], ["Si", 0.5, 0.8333, 0.1701], ["Si", 0.5, 0.3333, 0.1701], ["Si", 0.6667, 0.6667, 0.1701], ["Si", 0.8333, 0.0, 0.1701], ["Si", 0.6667, 0.1667, 0.1701], ["Si", 0.8333, 0.5, 0.1701], ["Si", 0.0, 0.8333, 0.1701], ["Si", 0.0, 0.3333, 0.1701], ["C", 1.0, 0.5, 0.1841], ["C", 0.1667, 0.8333, 0.1841], ["C", 0.0, 0.0, 0.1841], ["C", 0.1667, 0.3333, 0.1841], ["C", 0.3333, 0.6667, 0.1841], ["C", 0.3333, 0.1667, 0.1841], ["C", 0.5, 0.5, 0.1841], ["C", 0.6667, 0.8333, 0.1841], ["C", 0.5, 1.0, 0.1841], ["C", 0.6667, 0.3333, 0.1841], ["C", 0.8333, 0.6667, 0.1841], ["C", 0.8333, 0.1667, 0.1841], ["Si", 1.0, 0.5, 0.2267], ["Si", 0.1667, 0.8333, 0.2267], ["Si", 0.0, 0.0, 0.2267], ["Si", 0.1667, 0.3333, 0.2267], ["Si", 0.3333, 0.6667, 0.2267], ["Si", 0.3333, 0.1667, 0.2267], ["Si", 0.5, 0.5, 0.2267], ["Si", 0.6667, 0.8333, 0.2267], ["Si", 0.5, 1.0, 0.2267], ["Si", 0.6667, 0.3333, 0.2267], ["Si", 0.8333, 0.6667, 0.2267], ["Si", 0.8333, 0.1667, 0.2267], ["C", 0.1667, 0.6667, 0.2409], ["C", 0.3333, 0.0, 0.2409], ["C", 0.1667, 0.1667, 0.2409], ["C", 0.3333, 0.5, 0.2409], ["C", 0.5, 0.8333, 0.2409], ["C", 0.5, 0.3333, 0.2409], ["C", 0.6667, 0.6667, 0.2409], ["C", 0.8333, 0.0, 0.2409], ["C", 0.6667, 0.1667, 0.2409], ["C", 0.8333, 0.5, 0.2409], ["C", 0.0, 0.8333, 0.2409], ["C", 0.0, 0.3333, 0.2409], ["H", 0.1667, 0.6667, 0.265], ["H", 0.3333, 0.0, 0.265], ["H", 0.1667, 0.1667, 0.265], ["H", 0.3333, 0.5, 0.265], ["H", 0.5, 0.8333, 0.265], ["H", 0.5, 0.3333, 0.265], ["H", 0.6667, 0.6667, 0.265], ["H", 0.8333, 0.0, 0.265], ["H", 0.6667, 0.1667, 0.265], ["H", 0.8333, 0.5, 0.265], ["H", 0.0, 0.8333, 0.265], ["H", 0.0, 0.3333, 0.265], ["In", 0.7281, 0.1079, 0.8818], ["O", 0.8285, 0.6724, 0.6547], ["O", 0.0437, 0.6959, 0.782], ["O", 0.1543, 0.8277, 0.6545], ["O", 0.8289, 0.0908, 0.8399], ["In", 0.6844, 0.5037, 0.6844], ["Ta", 0.1749, 0.4, 0.8647], ["N", 0.4218, 0.2667, 0.9138], ["O", 0.7757, 0.0092, 0.9154], ["O", 0.197, 0.2508, 0.8463], ["O", 0.337, 0.7442, 0.9012], ["O", 0.4077, 0.2382, 0.7767], ["Ta", 0.2407, 0.844, 0.7679], ["O", 0.1832, 0.7592, 0.8506], ["O", 0.1953, 0.211, 0.7238], ["O", 0.7777, 0.734, 0.7909], ["Ta", 0.0112, 0.783, 0.8744], ["O", 0.5476, 0.6962, 0.7562], ["O", 0.0455, 0.3006, 0.8955], ["O", 0.0385, 0.3671, 0.7081], ["O", 0.5424, 0.815, 0.8073], ["O", 0.6744, 0.6785, 0.7036], ["O", 0.669, 0.3333, 0.6545], ["O", 0.34, 0.6826, 0.9622], ["O", 0.1622, 0.941, 0.7459], ["In", 0.493, 0.6676, 0.6813], ["O", 0.7299, 0.0273, 0.7564], ["O", 0.5302, 0.885, 0.8626], ["O", 0.869, 0.6223, 0.8464], ["O", 0.3349, 0.5022, 0.71], ["O", 0.0204, 0.0842, 0.7836], ["In", 0.1788, 0.0104, 0.9383], ["Ta", 0.4588, 0.1644, 0.8086], ["Ta", 0.5033, 0.1549, 0.6807], ["O", 0.2932, 0.965, 0.8009], ["In", 0.0203, 0.5854, 0.8211], ["O", 0.4447, 0.9425, 0.7599], ["Ta", 0.4881, 0.4753, 0.9217], ["O", 0.6395, 0.6678, 0.8506], ["O", 0.6633, 0.5166, 0.7488], ["In", 0.8295, 0.4938, 0.9322], ["N", 0.4876, 0.0118, 0.654], ["In", 0.2888, 0.3108, 0.6815], ["O", 0.5167, 0.8468, 0.7049], ["O", 0.3561, 0.1629, 0.9643], ["In", 0.1716, 0.6703, 0.9348], ["O", 0.8292, 0.6647, 0.9619], ["O", 0.5708, 0.7118, 0.9109], ["In", 0.427, 0.3916, 0.7456], ["In", 0.3039, 0.8234, 0.6819], ["In", 0.3977, 0.2776, 0.8679], ["N", 0.504, 0.0195, 0.9606], ["In", 0.0073, 0.0687, 0.8294], ["O", 0.5102, 0.0422, 0.9016], ["Ta", 0.4169, 0.634, 0.7932], ["O", 0.0482, 0.9184, 0.8436], ["N", 0.8837, 0.9308, 0.7256], ["O", 0.1618, 0.339, 0.6527], ["O", 0.8994, 0.83, 0.8965], ["In", 0.7011, 0.0225, 0.8017], ["O", 0.349, 0.1778, 0.6544], ["Ta", 0.8777, 0.3305, 0.685], ["O", 0.3337, 0.6739, 0.6542], ["Ta", 0.1791, 0.5125, 0.7369], ["O", 0.9998, 0.5092, 0.9619], ["Ta", 0.8666, 0.5355, 0.7538], ["O", 0.8421, 0.1872, 0.6544], ["O", 0.656, 0.8255, 0.9656], ["N", 0.203, 0.9218, 0.8984], ["O", 0.0033, 0.6263, 0.9042], ["O", 0.791, 0.4825, 0.7955], ["Ta", 0.7388, 0.7363, 0.7473], ["O", 0.484, 0.3302, 0.703], ["N", 0.3652, 0.4804, 0.8871], ["O", 0.1681, 0.8319, 0.963], ["O", 0.8261, 0.1884, 0.9649], ["N", 0.9964, 0.005, 0.958], ["O", 0.3407, 0.587, 0.8376], ["O", 0.2138, 0.6952, 0.7224], ["O", 0.4987, 0.4998, 0.6542], ["O", 0.725, 0.2802, 0.9113], ["Ta", 0.0643, 0.0472, 0.7451], ["O", 0.0128, 0.016, 0.6539], ["In", 0.5255, 0.8637, 0.9352], ["O", 0.5097, 0.521, 0.8007], ["O", 0.9108, 0.7103, 0.7375], ["Ta", 0.5385, 0.1826, 0.9342], ["O", 0.2796, 0.4512, 0.766], ["O", 0.4929, 0.4991, 0.9635], ["O", 0.6246, 0.1637, 0.8013], ["O", 0.5518, 0.3529, 0.8333], ["In", 0.8542, 0.8642, 0.6793], ["Ta", 0.6934, 0.5704, 0.8185], ["O", 0.3925, 0.0171, 0.71], ["Ta", 0.4968, 0.6922, 0.8692], ["O", 0.9746, 0.4794, 0.6546], ["In", 0.9769, 0.1859, 0.9374], ["O", 0.6694, 0.8321, 0.6537], ["O", 0.3937, 0.0863, 0.8507], ["O", 0.6743, 0.5351, 0.9112], ["O", 0.2632, 0.6657, 0.777], ["N", 0.6814, 0.1826, 0.7043], ["O", 0.0495, 0.4314, 0.8403], ["In", 0.802, 0.825, 0.9353], ["O", 0.1642, 0.3357, 0.9614], ["Ta", 0.5874, 0.008, 0.7293], ["Ta", 0.3382, 0.9026, 0.8746], ["O", 0.66, 0.3374, 0.9637], ["O", 0.9954, 0.4565, 0.7569], ["O", 0.8357, 0.4659, 0.7099]]}, "structure_after_r2scan": {"lattice_angstrom": [[9.228, 5.328, 0.0], [-9.228, 5.328, 0.0], [0.0, 0.0, 44.417]], "sites_fractional": [["Si", 0.9971, 0.4962, 0.6175], ["Si", 0.1635, 0.8317, 0.6182], ["Si", 0.0039, 0.0033, 0.6174], ["Si", 0.1661, 0.3333, 0.6167], ["Si", 0.3322, 0.6664, 0.6168], ["Si", 0.3338, 0.1647, 0.6166], ["Si", 0.5, 0.4993, 0.6164], ["Si", 0.6684, 0.8341, 0.6167], ["Si", 0.4976, 0.9987, 0.616], ["Si", 0.6672, 0.3319, 0.6161], ["Si", 0.8336, 0.6673, 0.6172], ["Si", 0.8349, 0.1671, 0.6169], ["C", 0.1642, 0.6645, 0.6038], ["C", 0.3301, 0.9977, 0.6025], ["C", 0.1692, 0.1678, 0.6028], ["C", 0.3341, 0.5007, 0.6029], ["C", 0.5004, 0.8326, 0.6029], ["C", 0.5007, 0.3326, 0.603], ["C", 0.6667, 0.6661, 0.6028], ["C", 0.8348, 0.0009, 0.6033], ["C", 0.6674, 0.1661, 0.6028], ["C", 0.8328, 0.5, 0.6033], ["C", 0.9991, 0.8335, 0.6033], ["C", 0.9998, 0.3331, 0.6025], ["Si", 0.1659, 0.666, 0.5608], ["Si", 0.3321, 0.9994, 0.5603], ["Si", 0.1671, 0.1665, 0.5604], ["Si", 0.3335, 0.5003, 0.5604], ["Si", 0.5001, 0.8331, 0.5604], ["Si", 0.5001, 0.3332, 0.5603], ["Si", 0.6666, 0.6665, 0.5603], ["Si", 0.8336, 0.0003, 0.5606], ["Si", 0.6669, 0.1666, 0.5603], ["Si", 0.8333, 0.5001, 0.5605], ["Si", 0.9999, 0.8334, 0.5607], ["Si", 0.9999, 0.3334, 0.5603], ["C", 0.1667, 0.5, 0.5462], ["C", 0.3333, 0.8333, 0.5462], ["C", 0.1667, 1.0, 0.5462], ["C", 0.3333, 0.3333, 0.5462], ["C", 0.5, 0.6667, 0.5462], ["C", 0.5, 0.1667, 0.5462], ["C", 0.6667, 0.5, 0.5462], ["C", 0.8333, 0.8333, 0.5462], ["C", 0.6667, 1.0, 0.5462], ["C", 0.8333, 0.3333, 0.5462], ["C", 0.0, 0.6667, 0.5462], ["C", 0.0, 0.1667, 0.5462], ["Si", 0.1667, 0.5, 0.5036], ["Si", 0.3333, 0.8333, 0.5036], ["Si", 0.1667, 1.0, 0.5036], ["Si", 0.3333, 0.3333, 0.5036], ["Si", 0.5, 0.6667, 0.5036], ["Si", 0.5, 0.1667, 0.5036], ["Si", 0.6667, 0.5, 0.5036], ["Si", 0.8333, 0.8333, 0.5036], ["Si", 0.6667, 1.0, 0.5036], ["Si", 0.8333, 0.3333, 0.5036], ["Si", 0.0, 0.6667, 0.5036], ["Si", 0.0, 0.1667, 0.5036], ["C", 0.1667, 0.6667, 0.4894], ["C", 0.3333, 0.0, 0.4894], ["C", 0.1667, 0.1667, 0.4894], ["C", 0.3333, 0.5, 0.4894], ["C", 0.5, 0.8333, 0.4894], ["C", 0.5, 0.3333, 0.4894], ["C", 0.6667, 0.6667, 0.4894], ["C", 0.8333, 0.0, 0.4894], ["C", 0.6667, 0.1667, 0.4894], ["C", 0.8333, 0.5, 0.4894], ["C", 0.0, 0.8333, 0.4894], ["C", 0.0, 0.3333, 0.4894], ["Si", 0.1667, 0.6667, 0.4469], ["Si", 0.3333, 0.0, 0.4469], ["Si", 0.1667, 0.1667, 0.4469], ["Si", 0.3333, 0.5, 0.4469], ["Si", 0.5, 0.8333, 0.4469], ["Si", 0.5, 0.3333, 0.4469], ["Si", 0.6667, 0.6667, 0.4469], ["Si", 0.8333, 0.0, 0.4469], ["Si", 0.6667, 0.1667, 0.4469], ["Si", 0.8333, 0.5, 0.4469], ["Si", 0.0, 0.8333, 0.4469], ["Si", 0.0, 0.3333, 0.4469], ["C", 1.0, 0.5, 0.4329], ["C", 0.1667, 0.8333, 0.4329], ["C", 0.0, 0.0, 0.4329], ["C", 0.1667, 0.3333, 0.4329], ["C", 0.3333, 0.6667, 0.4329], ["C", 0.3333, 0.1667, 0.4329], ["C", 0.5, 0.5, 0.4329], ["C", 0.6667, 0.8333, 0.4329], ["C", 0.5, 1.0, 0.4329], ["C", 0.6667, 0.3333, 0.4329], ["C", 0.8333, 0.6667, 0.4329], ["C", 0.8333, 0.1667, 0.4329], ["Si", 1.0, 0.5, 0.3902], ["Si", 0.1667, 0.8333, 0.3902], ["Si", 0.0, 0.0, 0.3902], ["Si", 0.1667, 0.3333, 0.3902], ["Si", 0.3333, 0.6667, 0.3902], ["Si", 0.3333, 0.1667, 0.3902], ["Si", 0.5, 0.5, 0.3902], ["Si", 0.6667, 0.8333, 0.3902], ["Si", 0.5, 1.0, 0.3902], ["Si", 0.6667, 0.3333, 0.3902], ["Si", 0.8333, 0.6667, 0.3902], ["Si", 0.8333, 0.1667, 0.3902], ["C", 0.1667, 0.6667, 0.376], ["C", 0.3333, 0.0, 0.376], ["C", 0.1667, 0.1667, 0.376], ["C", 0.3333, 0.5, 0.376], ["C", 0.5, 0.8333, 0.376], ["C", 0.5, 0.3333, 0.376], ["C", 0.6667, 0.6667, 0.376], ["C", 0.8333, 0.0, 0.376], ["C", 0.6667, 0.1667, 0.376], ["C", 0.8333, 0.5, 0.376], ["C", 0.0, 0.8333, 0.376], ["C", 0.0, 0.3333, 0.376], ["H", 0.1667, 0.6667, 0.3519], ["H", 0.3333, 0.0, 0.3519], ["H", 0.1667, 0.1667, 0.3519], ["H", 0.3333, 0.5, 0.3519], ["H", 0.5, 0.8333, 0.3519], ["H", 0.5, 0.3333, 0.3519], ["H", 0.6667, 0.6667, 0.3519], ["H", 0.8333, 0.0, 0.3519], ["H", 0.6667, 0.1667, 0.3519], ["H", 0.8333, 0.5, 0.3519], ["H", 0.0, 0.8333, 0.3519], ["H", 0.0, 0.3333, 0.3519], ["Si", 0.999, 0.4976, 0.9998], ["Si", 0.1663, 0.8324, 0.0002], ["Si", 0.0011, 0.0016, 0.9978], ["Si", 0.1667, 0.3338, 0.998], ["Si", 0.3338, 0.6673, 0.9999], ["Si", 0.3374, 0.1649, 0.0015], ["Si", 0.4981, 0.4996, 0.0009], ["Si", 0.6656, 0.8325, 0.0019], ["Si", 0.4993, 0.0005, 0.9999], ["Si", 0.6654, 0.3323, 0.0016], ["Si", 0.8322, 0.6649, 0.9989], ["Si", 0.8314, 0.1697, 0.0005], ["C", 0.1657, 0.6653, 0.0137], ["C", 0.3321, 0.9969, 0.015], ["C", 0.1684, 0.1667, 0.0128], ["C", 0.3323, 0.5, 0.0136], ["C", 0.4994, 0.8338, 0.0143], ["C", 0.5003, 0.3344, 0.0147], ["C", 0.6668, 0.6652, 0.0142], ["C", 0.8346, 0.0013, 0.0135], ["C", 0.6643, 0.1665, 0.0149], ["C", 0.833, 0.4994, 0.0137], ["C", 0.9988, 0.8334, 0.0129], ["C", 0.0014, 0.3338, 0.0142], ["Si", 0.1665, 0.6662, 0.0565], ["Si", 0.333, 0.999, 0.057], ["Si", 0.1664, 0.1664, 0.056], ["Si", 0.3326, 0.4997, 0.0564], ["Si", 0.4996, 0.8336, 0.0568], ["Si", 0.4999, 0.3335, 0.0571], ["Si", 0.6669, 0.6661, 0.0567], ["Si", 0.8343, 0.0005, 0.0563], ["Si", 0.666, 0.1664, 0.057], ["Si", 0.8334, 0.5, 0.0565], ["Si", 0.9996, 0.8337, 0.0561], ["Si", 0.0007, 0.3337, 0.0564], ["C", 0.1667, 0.5, 0.0707], ["C", 0.3333, 0.8333, 0.0707], ["C", 0.1667, 1.0, 0.0707], ["C", 0.3333, 0.3333, 0.0707], ["C", 0.5, 0.6667, 0.0707], ["C", 0.5, 0.1667, 0.0707], ["C", 0.6667, 0.5, 0.0707], ["C", 0.8333, 0.8333, 0.0707], ["C", 0.6667, 1.0, 0.0707], ["C", 0.8333, 0.3333, 0.0707], ["C", 0.0, 0.6667, 0.0707], ["C", 0.0, 0.1667, 0.0707], ["Si", 0.1667, 0.5, 0.1134], ["Si", 0.3333, 0.8333, 0.1134], ["Si", 0.1667, 1.0, 0.1134], ["Si", 0.3333, 0.3333, 0.1134], ["Si", 0.5, 0.6667, 0.1134], ["Si", 0.5, 0.1667, 0.1134], ["Si", 0.6667, 0.5, 0.1134], ["Si", 0.8333, 0.8333, 0.1134], ["Si", 0.6667, 1.0, 0.1134], ["Si", 0.8333, 0.3333, 0.1134], ["Si", 0.0, 0.6667, 0.1134], ["Si", 0.0, 0.1667, 0.1134], ["C", 0.1667, 0.6667, 0.1276], ["C", 0.3333, 0.0, 0.1276], ["C", 0.1667, 0.1667, 0.1276], ["C", 0.3333, 0.5, 0.1276], ["C", 0.5, 0.8333, 0.1276], ["C", 0.5, 0.3333, 0.1276], ["C", 0.6667, 0.6667, 0.1276], ["C", 0.8333, 0.0, 0.1276], ["C", 0.6667, 0.1667, 0.1276], ["C", 0.8333, 0.5, 0.1276], ["C", 0.0, 0.8333, 0.1276], ["C", 0.0, 0.3333, 0.1276], ["Si", 0.1667, 0.6667, 0.1701], ["Si", 0.3333, 0.0, 0.1701], ["Si", 0.1667, 0.1667, 0.1701], ["Si", 0.3333, 0.5, 0.1701], ["Si", 0.5, 0.8333, 0.1701], ["Si", 0.5, 0.3333, 0.1701], ["Si", 0.6667, 0.6667, 0.1701], ["Si", 0.8333, 0.0, 0.1701], ["Si", 0.6667, 0.1667, 0.1701], ["Si", 0.8333, 0.5, 0.1701], ["Si", 0.0, 0.8333, 0.1701], ["Si", 0.0, 0.3333, 0.1701], ["C", 1.0, 0.5, 0.1841], ["C", 0.1667, 0.8333, 0.1841], ["C", 0.0, 0.0, 0.1841], ["C", 0.1667, 0.3333, 0.1841], ["C", 0.3333, 0.6667, 0.1841], ["C", 0.3333, 0.1667, 0.1841], ["C", 0.5, 0.5, 0.1841], ["C", 0.6667, 0.8333, 0.1841], ["C", 0.5, 1.0, 0.1841], ["C", 0.6667, 0.3333, 0.1841], ["C", 0.8333, 0.6667, 0.1841], ["C", 0.8333, 0.1667, 0.1841], ["Si", 1.0, 0.5, 0.2267], ["Si", 0.1667, 0.8333, 0.2267], ["Si", 0.0, 0.0, 0.2267], ["Si", 0.1667, 0.3333, 0.2267], ["Si", 0.3333, 0.6667, 0.2267], ["Si", 0.3333, 0.1667, 0.2267], ["Si", 0.5, 0.5, 0.2267], ["Si", 0.6667, 0.8333, 0.2267], ["Si", 0.5, 1.0, 0.2267], ["Si", 0.6667, 0.3333, 0.2267], ["Si", 0.8333, 0.6667, 0.2267], ["Si", 0.8333, 0.1667, 0.2267], ["C", 0.1667, 0.6667, 0.2409], ["C", 0.3333, 0.0, 0.2409], ["C", 0.1667, 0.1667, 0.2409], ["C", 0.3333, 0.5, 0.2409], ["C", 0.5, 0.8333, 0.2409], ["C", 0.5, 0.3333, 0.2409], ["C", 0.6667, 0.6667, 0.2409], ["C", 0.8333, 0.0, 0.2409], ["C", 0.6667, 0.1667, 0.2409], ["C", 0.8333, 0.5, 0.2409], ["C", 0.0, 0.8333, 0.2409], ["C", 0.0, 0.3333, 0.2409], ["H", 0.1667, 0.6667, 0.265], ["H", 0.3333, 0.0, 0.265], ["H", 0.1667, 0.1667, 0.265], ["H", 0.3333, 0.5, 0.265], ["H", 0.5, 0.8333, 0.265], ["H", 0.5, 0.3333, 0.265], ["H", 0.6667, 0.6667, 0.265], ["H", 0.8333, 0.0, 0.265], ["H", 0.6667, 0.1667, 0.265], ["H", 0.8333, 0.5, 0.265], ["H", 0.0, 0.8333, 0.265], ["H", 0.0, 0.3333, 0.265], ["In", 0.7161, 0.0882, 0.8815], ["O", 0.8303, 0.6676, 0.6547], ["O", 0.0477, 0.6787, 0.782], ["O", 0.1546, 0.8263, 0.6547], ["O", 0.8259, 0.0719, 0.8408], ["In", 0.6858, 0.497, 0.6839], ["Ta", 0.1778, 0.3839, 0.8639], ["N", 0.4029, 0.2463, 0.9145], ["O", 0.7775, 0.0013, 0.9149], ["O", 0.2001, 0.2322, 0.8468], ["O", 0.3318, 0.737, 0.9037], ["O", 0.4071, 0.2107, 0.7767], ["Ta", 0.2411, 0.8279, 0.7671], ["O", 0.1757, 0.7369, 0.8519], ["O", 0.1961, 0.2018, 0.7242], ["O", 0.7791, 0.7114, 0.7909], ["Ta", 0.0016, 0.7615, 0.8749], ["O", 0.5566, 0.6916, 0.7568], ["O", 0.0519, 0.2873, 0.8951], ["O", 0.0394, 0.3575, 0.7076], ["O", 0.5551, 0.799, 0.8091], ["O", 0.6754, 0.67, 0.7037], ["O", 0.6675, 0.3269, 0.6545], ["O", 0.337, 0.6767, 0.9628], ["O", 0.1634, 0.9339, 0.7481], ["In", 0.4973, 0.6656, 0.6801], ["O", 0.7348, 0.0281, 0.7551], ["O", 0.5251, 0.8684, 0.864], ["O", 0.8666, 0.5988, 0.846], ["O", 0.3297, 0.5016, 0.7077], ["O", 0.0122, 0.07, 0.7847], ["In", 0.1864, 0.0168, 0.9372], ["Ta", 0.4572, 0.1366, 0.8089], ["Ta", 0.5022, 0.1487, 0.6802], ["O", 0.2919, 0.9367, 0.8022], ["In", 0.0215, 0.5674, 0.8212], ["O", 0.447, 0.9363, 0.7602], ["Ta", 0.4818, 0.4632, 0.922], ["O", 0.6408, 0.6448, 0.8502], ["O", 0.6669, 0.5033, 0.748], ["In", 0.8242, 0.4811, 0.9327], ["N", 0.4861, 0.0061, 0.6539], ["In", 0.2874, 0.3053, 0.6814], ["O", 0.5176, 0.8412, 0.7048], ["O", 0.3622, 0.158, 0.9651], ["In", 0.1659, 0.6662, 0.9365], ["O", 0.8265, 0.6582, 0.9617], ["O", 0.567, 0.6958, 0.9104], ["In", 0.4324, 0.3706, 0.7474], ["In", 0.3028, 0.8172, 0.6816], ["In", 0.4025, 0.2597, 0.8682], ["N", 0.5034, 0.0099, 0.9608], ["In", 0.0067, 0.0539, 0.8308], ["O", 0.5017, 0.0323, 0.9016], ["Ta", 0.4251, 0.6219, 0.7928], ["O", 0.0359, 0.8941, 0.8436], ["N", 0.8891, 0.9177, 0.7265], ["O", 0.1615, 0.3352, 0.6528], ["O", 0.8818, 0.7998, 0.8963], ["In", 0.7117, 0.0071, 0.8004], ["O", 0.3492, 0.1739, 0.6543], ["Ta", 0.8811, 0.3245, 0.6841], ["O", 0.3347, 0.671, 0.6541], ["Ta", 0.1878, 0.5059, 0.7359], ["O", 0.9961, 0.5031, 0.9624], ["Ta", 0.8727, 0.5209, 0.7533], ["O", 0.8416, 0.1803, 0.6541], ["O", 0.6559, 0.8207, 0.9653], ["N", 0.1932, 0.9076, 0.8981], ["O", 0.9978, 0.6101, 0.9046], ["O", 0.7914, 0.4605, 0.7945], ["Ta", 0.7435, 0.7212, 0.7468], ["O", 0.4828, 0.3253, 0.7032], ["N", 0.3661, 0.4714, 0.8863], ["O", 0.1687, 0.8338, 0.9629], ["O", 0.8249, 0.1834, 0.9647], ["N", 0.0007, 0.0046, 0.9575], ["O", 0.3452, 0.5726, 0.8367], ["O", 0.214, 0.6909, 0.7233], ["O", 0.4999, 0.4955, 0.6542], ["O", 0.7192, 0.2659, 0.9111], ["Ta", 0.0665, 0.0404, 0.7464], ["O", 0.0147, 0.0146, 0.6539], ["In", 0.5176, 0.8469, 0.9357], ["O", 0.5094, 0.5, 0.7992], ["O", 0.9171, 0.6984, 0.7379], ["Ta", 0.5347, 0.17, 0.935], ["O", 0.2897, 0.4413, 0.7643], ["O", 0.4916, 0.4925, 0.9636], ["O", 0.6267, 0.1408, 0.8042], ["O", 0.5506, 0.332, 0.8325], ["In", 0.8593, 0.859, 0.6792], ["Ta", 0.6938, 0.5468, 0.8179], ["O", 0.3953, 0.0124, 0.7102], ["Ta", 0.5024, 0.677, 0.8679], ["O", 0.975, 0.4755, 0.6546], ["In", 0.9761, 0.1828, 0.9376], ["O", 0.6737, 0.8307, 0.6538], ["O", 0.3903, 0.0673, 0.8508], ["O", 0.661, 0.5063, 0.9105], ["O", 0.2735, 0.6537, 0.7758], ["N", 0.6817, 0.1773, 0.7037], ["O", 0.0533, 0.4124, 0.8386], ["In", 0.8085, 0.8259, 0.9361], ["O", 0.1642, 0.3337, 0.9614], ["Ta", 0.5878, 0.0032, 0.7289], ["Ta", 0.3296, 0.8829, 0.8753], ["O", 0.6577, 0.3292, 0.9637], ["O", 0.0006, 0.4429, 0.7563], ["O", 0.839, 0.4589, 0.7094]]}, "definitions": "The barrier for holes is the channel's valence edge less the insulator's, and that for electrons is the insulator's conduction edge less the channel's. By our own rule, the glass's valence edge passes over one filled level for every 20 anions, which in oxides usually puts it 0.2 to 0.7 eV under the highest, and with nitrogen can put it further. Its conduction edge passes over up to as many empty levels that are spread over fewer than ten atoms.", "notes_on_the_results": {"known_limit": "Against 12 measured cases on GaN and SiC, ten of this method's conduction edges were within about 0.8 eV, as often high as low. MgO's was about 3 eV too low, and that of an oxide of Al and Ti 1.5 eV too high. So a change in the barrier for electrons between insulators was no better than predicting none. "}, "run_times": ["r²SCAN and HSE06 on the channel's crystal (8 atoms): 8 s on 16 vCPUs (Intel Xeon).", "melt, quench and vibrations of the glass with PET-MAD, 6 runs (105 atoms): 2,092 to 3,277 s each on 4 vCPUs (AMD EPYC).", "r²SCAN relaxation of the glass in the DFT code, 6 runs (105 atoms): 277 to 630 s each on 16 vCPUs (AMD EPYC, Intel Xeon).", "levels of the glass in the DFT code, once with HSE06 and twice with dielectric-dependent PBE0, 6 runs (105 atoms): 252 to 620 s each on 16 vCPUs (AMD EPYC, Intel Xeon).", "melt and quench of the insulator on the channel with PET-MAD, 10 runs (278 atoms): 960 to 1,869 s each on 16 vCPUs (AMD EPYC, Intel Xeon).", "r²SCAN relaxation of the stack in the DFT code, 10 runs (374 atoms): 170 to 599 s each on 16 vCPUs (AMD EPYC, Intel Xeon)."]}